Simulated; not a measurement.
{"reaction": "GeCl2(SMe2) → GeCl2 + Me2S", "what": "Loss of SMe2 from dichloro(dimethyl sulfide)germanium as a neutral molecule, in the gas", "ligands": {"SMe2": "dimethyl sulfide"}, "about": "Each species is calculated as one uncharged molecule in vacuum, in its lowest form found, whatever its form in a real solid, liquid or vapour. Molecules are chosen to fill series, and some have never been made.", "series": ["Loss of SMe2 from MCl2(SMe2) as a neutral molecule, in the gas", "Loss of L from GeCl2L as a neutral molecule, in the gas"], "method": {"program": "The DFT code, in Gaussian basis sets, with all electrons and scalar relativity (X2C).", "structures": "Shapes, conformers and spins were searched with the learned potential OrbMol-v2. The lowest few of each spin were then relaxed in PBE0-D3(BJ), which also gave the harmonic vibrations. That used x2c-TZVPPall on C and H, and the energies' basis on other atoms.", "energies": "Single points on those structures, each with a search for lower electronic states, in x2c-TZVPPall (quadruple zeta from K on) with added diffuse functions, and with no counterpoise correction. Open shells are unrestricted, and so is a singlet where that lowers it. Each species has the spin that is lowest in ωB97M-V, which is the main method. ωB97M(2) is a double hybrid.", "CCSD(T)": "On restricted Hartree–Fock orbitals, in x2c-TZVPPall, plus MP2's change on going to x2c-QZVPPall with added diffuse functions. Hf to Hg instead have cc-pwCVTZ-PP and cc-pwCVQZ-PP, with core potentials. The valence is correlated, with any shells just under it, and the rest is frozen. It isn't extrapolated to a complete basis.", "thermal_terms": "An ideal gas at 1 bar, of rigid rotors with PBE0-D3(BJ)'s unscaled harmonic vibrations. The entropy of modes under about 100 cm⁻¹ is damped by Grimme's formula. Only one conformer counts, so entropies and free energies of floppy molecules are rough. All the methods share these terms, and the spin–orbit shift.", "charges_and_bond_orders": "Intrinsic charges and spin populations come from the DFT code's own form of intrinsic atomic orbitals, and bond orders are Wiberg–Mayer indices in similar orbitals.", "spin_orbit_coupling": "Only degenerate radicals' first-order lowering is counted, from their PBE0 orbitals, or for a free atom from the DFT code's built-in PBE atom."}, "check_against_measurements": "This reaction counts as unchecked, as the check had too few cases like it. On 25 measured binding enthalpies of neutral ligands (mostly CO on transition metals, and amines and ethers on group 13), ωB97M-V is off by a mean of 13 kJ/mol (12%), and misses the marks that were set beforehand.", "check_of_the_search": "Of 139 random reactions that were searched again, with 2.5 times the effort and other random starts, 0 of 263 species and 2 of 32 saddles came out over 4 kJ/mol lower. The largest fall in a barrier was 41 kJ/mol (13%). The reaction enthalpies moved by a mean of 0.1 kJ/mol (0.04%). That leaves out 1 whose repeat hadn't ended.", "products_less_reactants": {"enthalpy_at_298_K_kJ_per_mol": {"ωB97M-V": 75.3, "PBE0-D3(BJ)": 85.9, "r²SCAN-D4": 85.5, "ωB97M(2)": 76.1, "CCSD(T)": 74.4}, "agreement": "The 5 values agree on its sign. They span 11 kJ/mol, or 15% of ωB97M-V's.", "its_parts_kJ_per_mol": {"ωB97M-V electronic energy": 81.5, "spin–orbit shift": 0.0, "PBE0-D3(BJ) zero-point energy": -5.4, "heating to 298 K": -0.8}, "PBE0-D3(BJ)_entropy_at_298_K_J_per_mol_K": 153, "ωB97M-V_Gibbs_energy_at_1_bar_kJ_per_mol": {"298 K": 30, "500 K": -2, "700 K": -33}, "D3(BJ)_dispersion's_part_of_PBE0's_value_kJ_per_mol": 17.4}, "the_broken_bond_in_PBE0-D3(BJ)": {"ligand": "SMe2", "distances_Å": {"Ge–S": 2.576}, "bond_order": 0.55, "relaxed_force_constant_N_per_m": 51, "ligand's_intrinsic_charge_e": 0.34, "ligand's_Bader_charge_e": 0.19, "electronic_energy_to_part_the_unrelaxed_fragments_kJ_per_mol": 99, "their_relaxation_afterwards_kJ_per_mol": {"the rest": -5, "the ligand": -2}}, "ceilings_on_the_rate": {"method": "A rough ceiling, as no path was searched: the equilibrium constant, times the rate at which the two products would rejoin if every collision of hard spheres 5 Å across did so, and at most kT/h. A barrier to rejoining, a change of spin or the need to line up makes the real rate lower, perhaps by powers of ten. It's the forward rate alone, in the high-pressure limit, so a small molecule at a reactor's pressure can be far slower, and a surface far faster. The rates aren't checked against measurements, and an error of 10 kJ/mol changes one 8-fold at 300 °C. The methods share their entropies, whose error can be tenfold too, and isn't in the spread.", "200 °C": {"log10_of_the_rate_per_s": {"ωB97M-V": 9.6, "PBE0-D3(BJ)": 8.4, "r²SCAN-D4": 8.4, "ωB97M(2)": 9.5, "CCSD(T)": 9.6}, "spread_across_methods_in_powers_of_ten": 1.3, "in_ωB97M-V": {"set_by": "the products' parting", "ΔH_kJ_per_mol": 73, "log10_of_the_prefactor_of_exp(−ΔH/RT)_per_s": 17.6}}, "300 °C": {"log10_of_the_rate_per_s": {"ωB97M-V": 11.0, "PBE0-D3(BJ)": 10.0, "r²SCAN-D4": 10.0, "ωB97M(2)": 10.9, "CCSD(T)": 11.1}, "spread_across_methods_in_powers_of_ten": 1.0, "in_ωB97M-V": {"set_by": "the products' parting", "ΔH_kJ_per_mol": 71, "log10_of_the_prefactor_of_exp(−ΔH/RT)_per_s": 17.4}}, "400 °C": {"log10_of_the_rate_per_s": {"ωB97M-V": 12.0, "PBE0-D3(BJ)": 11.1, "r²SCAN-D4": 11.2, "ωB97M(2)": 11.9, "CCSD(T)": 12.0}, "spread_across_methods_in_powers_of_ten": 0.9, "in_ωB97M-V": {"set_by": "the products' parting", "ΔH_kJ_per_mol": 69, "log10_of_the_prefactor_of_exp(−ΔH/RT)_per_s": 17.3}}}, "species": [{"species": "GeCl2(SMe2)", "name": "dichloro(dimethyl sulfide)germanium", "formula": "C2H6Cl2GeS", "spin": "singlet", "starts_relaxed": {"by the learned potential": 40, "by DFT, until clearly higher": 1}, "in_PBE0-D3(BJ)": {"bonds_to_the_centre": [{"ligand": "Cl", "count": 1, "distances_Å": {"Ge–Cl": 2.237}, "bond_order": 0.87, "relaxed_force_constant_N_per_m": 167, "ligand's_intrinsic_charge_e": -0.39}, {"ligand": "Cl", "count": 1, "distances_Å": {"Ge–Cl": 2.251}, "bond_order": 0.85, "relaxed_force_constant_N_per_m": 156, "ligand's_intrinsic_charge_e": -0.4}, {"ligand": "SMe2", "count": 1, "distances_Å": {"Ge–S": 2.576}, "bond_order": 0.55, "relaxed_force_constant_N_per_m": 51, "ligand's_intrinsic_charge_e": 0.34}], "angles_degrees": {"Cl–Ge–Cl": [99], "Cl–Ge–S": [89, 92]}, "centre's_charge_e": {"intrinsic": 0.45, "Bader": 1.06}, "dipole_moment_D": 5.03, "highest_filled_level_eV": -7.04, "orbital_gap_eV": 5.9, "zero_point_energy_kJ_per_mol": 209.8, "entropy_at_298_K_J_per_mol_K": 426, "strongest_harmonic_infrared_bands_[cm⁻¹,km/mol]": [[231, 30], [334, 88], [360, 44], [996, 24], [3062, 19]], "atoms_Å": "Ge 0.000 0.000 0.000; Cl -0.342 -0.478 2.158; Cl 2.249 -0.087 -0.045; C 0.993 3.154 -0.767; S 0.032 2.505 0.602; C 1.230 2.605 1.930; H 1.216 4.204 -0.586; H 1.908 2.574 -0.882; H 0.383 3.065 -1.665; H 2.129 2.055 1.655; H 0.770 2.142 2.801; H 1.450 3.653 2.133"}}, {"species": "GeCl2", "name": "germanium dichloride", "formula": "Cl2Ge", "spin": "singlet", "spins_tried": ["singlet", "triplet"], "starts_relaxed": {"by the learned potential": 14, "by DFT, until clearly higher": 7}, "in_PBE0-D3(BJ)": {"bonds_to_the_centre": [{"ligand": "Cl", "count": 2, "distances_Å": {"Ge–Cl": 2.182}, "bond_order": 1.04, "relaxed_force_constant_N_per_m": 213, "ligand's_intrinsic_charge_e": -0.31}], "angles_degrees": {"Cl–Ge–Cl": [100]}, "centre's_charge_e": {"intrinsic": 0.61, "Bader": 1.14}, "dipole_moment_D": 2.1, "highest_filled_level_eV": -8.22, "orbital_gap_eV": 5.13, "zero_point_energy_kJ_per_mol": 5.6, "entropy_at_298_K_J_per_mol_K": 296, "strongest_harmonic_infrared_bands_[cm⁻¹,km/mol]": [[155, 2], [380, 124], [403, 49]], "atoms_Å": "Ge 0.000 0.000 0.000; Cl 1.237 0.302 -1.771; Cl 1.312 -1.291 1.171"}}, {"species": "Me2S", "name": "dimethyl sulfide", "formula": "C2H6S", "smiles": "CSC", "spin": "singlet"}], "run_times": ["search over shapes, conformers and spins, with the learned potential OrbMol-v2, 3 runs (3 to 12 atoms): 14 to 66 s each on 4 vCPUs (AMD EPYC).", "PBE0-D3(BJ) relaxations and vibrations, in the DFT code (12 atoms): 132 s on 8 vCPUs (AMD EPYC).", "single points in four functionals, with PBE0's charges and bond orders, in the DFT code (12 atoms): 77 s on 8 vCPUs (AMD EPYC).", "PBE0-D3(BJ) relaxations and vibrations, in the DFT code, 2 runs (3 to 9 atoms): 12 to 89 s each on 4 vCPUs (AMD EPYC).", "single points in four functionals, with PBE0's charges and bond orders, in the DFT code, 2 runs (3 to 9 atoms): 13 to 29 s each on 4 vCPUs (AMD EPYC).", "CCSD(T) in a triple-zeta basis, and MP2 in a quadruple-zeta one, in the DFT code (12 atoms): 100 s on 16 vCPUs (AMD EPYC).", "CCSD(T) in a triple-zeta basis, and MP2 in a quadruple-zeta one, in the DFT code (3 atoms): 6 s on 4 vCPUs (AMD EPYC).", "CCSD(T) in a triple-zeta basis, and MP2 in a quadruple-zeta one, in the DFT code (9 atoms): 10 s on 8 vCPUs (AMD EPYC).", "PBE0-D3(BJ) single points of the two unrelaxed fragments, in the DFT code (3 atoms): 9 s on 4 vCPUs (AMD EPYC)."]}